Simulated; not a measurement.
{"material": "amorphous MgO on monolayer WSe₂", "family": "amorphous insulators on monolayer channels", "design": {"channel": "WSe2", "host": "Mg", "guest": "Mg", "share": 0.2, "nitrogen": 0}, "what": "one periodic stack of amorphous MgO and monolayer WSe₂, with two interfaces", "formula": "Mg78W12H8O82Se24", "method": "A stack is periodic, with one perfect trigonal prismatic sheet of 12 formula units between the two faces of a film of the insulator. The film was melted and quenched alone by the learned potential PET-MAD, with every mass set to 25 u, and four hydrogens on each face, which extra anions balance (two H₂O in an oxide). Restraints kept it within 21 Å, the anions apart, and each hydrogen on an anion near its face. That potential, with D3's dispersion, laid the sheet on the film and set the stack's height. Then r²SCAN+rVV10 relaxed its atoms for up to about eight steps at Γ, and r²SCAN at one other k-point lined up the sheet and the film's middle by the potentials at their atoms. The insulator's edges are medians over 6 cells of the glass alone, which PET-MAD quenched and r²SCAN relaxed. They are from PBE0 with 1/ε∞ of exact exchange, in one snapshot of PET-MAD's zero-point and 300 K vibrations. The sheet is cut from the 2H crystal, as r²SCAN+rVV10 relaxes that. Its edges are the free sheet's in HSE06, each moved as spin–orbit coupling moves r²SCAN's. The code is our DFT code, but for the crystal, the spin–orbit shifts and the glass's ε∞, which are VASP's.", "check_against_measurements": {"summary": "This method failed its check, against 20 barriers for holes by photoemission on MoS₂ and WS₂ of one or more layers. A change of insulator was 1.31 eV off (root mean square), where 0.5 was allowed and predicting no change gives 1.28. The values were 1.0 eV off, and the worst, one each of TiO₂ and ZnO, 2.5 eV. Three changes of channel on silica were 0.95 eV off, against 0.57. Six conduction edges by internal photoemission were from 0.4 eV too low to 1.4 eV too high. These figures are from before hydrogen was tethered to the anions in the melt. The channel's gap, which the barrier for electrons subtracts, is unchecked, as are the density, the permittivity and the bonds.", "properties": {}}, "caveats": ["The barriers rest on the dipoles of the film's faces, which the potential and the assumed amount of hydrogen set, and the standard errors leave that out. The potential feels no long-range field, and nothing keeps a film unpolarised. So a stack's barriers are for the film's middle, between faces whose own can differ by 2 eV. An insulator that is grown on a sheet may meet it quite differently, and its screening of the sheet's gap isn't included.", "A stack has a gap if r²SCAN gives it over 0.3 eV at its one k-point. The others are averaged in, and the mean is unsound if they are the majority.", "By our own rule, a cell is partly crystallised if its cations' strongest Bragg peak is over half a perfect crystal's. Glassy ones have 0.15 to 0.4 of it, and some lie between.", "The hybrid's gaps of these glasses can miss those of real films by about 2 eV either way. Silica's is 9.9 eV against a measured 8.9 (Afanas'ev and Stesmans, 2000).", "The quick quench leaves defects in some films, such as molecules of water, or silicon with under four anions."], "this_stack": {"electron_barrier_ev": 1.728, "hole_barrier_ev": 2.169, "r2scan_gap_at_one_k_point_ev": 1.899}, "mean_of_all_stacks": {"electron_barrier_ev": 2.103, "hole_barrier_ev": 1.795, "percent_with_a_gap": 100.0}, "partly_crystallised": false, "strongest_bragg_peak_of_the_cations": 0.266, "closest_pair_across_without_hydrogen": {"atoms": "Se–Mg", "angstrom": 2.98}, "hydrogens_on_no_anion": 0, "oxygens_with_two_or_more_hydrogens": 0, "quench_ps": 15.6, "structure_from_learned_potential": {"lattice_angstrom": [[11.424, 0.0, 0.0], [-5.712, 9.894, 0.0], [0.0, 0.0, 26.13]], "sites_fractional": [["W", 0.1717, 0.6486, 0.0581], ["Se", 0.8383, 0.3161, 0.9949], ["Se", 0.8389, 0.3149, 0.1217], ["W", 0.3377, 0.9816, 0.0582], ["Se", 0.0044, 0.6485, 0.995], ["Se", 0.0064, 0.6492, 0.1226], ["W", 0.1693, 0.1471, 0.0589], ["Se", 0.8372, 0.8131, 0.9943], ["Se", 0.8384, 0.8163, 0.1221], ["W", 0.3376, 0.4822, 0.0587], ["Se", 0.0053, 0.1487, 0.994], ["Se", 0.0026, 0.1481, 0.1218], ["W", 0.502, 0.8121, 0.0572], ["Se", 0.1721, 0.4822, 0.9944], ["Se", 0.1708, 0.482, 0.1222], ["W", 0.505, 0.3146, 0.0595], ["Se", 0.1697, 0.9808, 0.9954], ["Se", 0.1713, 0.9814, 0.1224], ["W", 0.6709, 0.6499, 0.0593], ["Se", 0.3376, 0.3135, 0.9964], ["Se", 0.3368, 0.3147, 0.1226], ["W", 0.8395, 0.9811, 0.0573], ["Se", 0.5046, 0.6463, 0.9943], ["Se", 0.5032, 0.6489, 0.1225], ["W", 0.6722, 0.1494, 0.0579], ["Se", 0.337, 0.8156, 0.9938], ["Se", 0.3382, 0.8153, 0.1215], ["W", 0.8403, 0.4827, 0.0592], ["Se", 0.5051, 0.1494, 0.9951], ["Se", 0.5057, 0.1473, 0.1219], ["W", 0.0037, 0.8145, 0.0588], ["Se", 0.6732, 0.4833, 0.9975], ["Se", 0.6724, 0.4828, 0.1226], ["W", 0.0054, 0.3158, 0.058], ["Se", 0.6712, 0.9813, 0.9942], ["Se", 0.6702, 0.9783, 0.1188], ["Mg", 0.9634, 0.5474, 0.8401], ["Mg", 0.6475, 0.1424, 0.3677], ["Mg", 0.5702, 0.722, 0.4424], ["O", 0.3374, 0.1005, 0.6169], ["Mg", 0.2739, 0.3099, 0.7893], ["O", 0.7227, 0.2742, 0.3069], ["O", 0.6372, 0.8504, 0.5446], ["Mg", 0.7224, 0.1225, 0.6813], ["Mg", 0.119, 0.9174, 0.7677], ["Mg", 0.1057, 0.9782, 0.3472], ["O", 0.0567, 0.1637, 0.6837], ["Mg", 0.2282, 0.7085, 0.7953], ["Mg", 0.4429, 0.4706, 0.6255], ["Mg", 0.3216, 0.933, 0.6507], ["O", 0.3596, 0.4452, 0.2937], ["O", 0.2122, 0.0029, 0.4161], ["Mg", 0.031, 0.3085, 0.4376], ["Mg", 0.229, 0.7779, 0.5262], ["Mg", 0.9026, 0.3337, 0.3353], ["O", 0.3918, 0.263, 0.7038], ["Mg", 0.6108, 0.4188, 0.8268], ["Mg", 0.6843, 0.2639, 0.7522], ["Mg", 0.2137, 0.1288, 0.6715], ["Mg", 0.8968, 0.067, 0.3606], ["O", 0.598, 0.441, 0.6355], ["Mg", 0.1854, 0.1501, 0.4518], ["O", 0.1258, 0.3519, 0.7762], ["O", 0.0127, 0.4534, 0.4708], ["Mg", 0.5701, 0.3893, 0.4209], ["O", 0.2048, 0.4473, 0.3931], ["O", 0.1513, 0.6943, 0.8678], ["Mg", 0.5446, 0.8668, 0.3456], ["O", 0.9323, 0.6856, 0.4115], ["O", 0.5612, 0.5638, 0.4083], ["O", 0.9012, 0.6303, 0.6541], ["O", 0.238, 0.1679, 0.3288], ["O", 0.7192, 0.1441, 0.5162], ["O", 0.5816, 0.7224, 0.3125], ["Mg", 0.5413, 0.4412, 0.722], ["O", 0.3885, 0.7093, 0.7692], ["O", 0.7432, 0.8021, 0.6444], ["O", 0.2597, 0.3203, 0.6021], ["Mg", 0.6544, 0.4579, 0.5393], ["Mg", 0.1146, 0.3276, 0.642], ["Mg", 0.1614, 0.9613, 0.571], ["Mg", 0.7156, 0.2671, 0.4643], ["Mg", 0.3792, 0.2555, 0.5643], ["O", 0.8437, 0.4496, 0.5713], ["O", 0.426, 0.6311, 0.6071], ["O", 0.8082, 0.5668, 0.8226], ["O", 0.4015, 0.0172, 0.2472], ["Mg", 0.4694, 0.0629, 0.8426], ["Mg", 0.8323, 0.8596, 0.5705], ["O", 0.765, 0.6179, 0.3172], ["O", 0.4153, 0.8236, 0.667], ["O", 0.5422, 0.2579, 0.535], ["Mg", 0.1848, 0.3161, 0.3332], ["O", 0.5754, 0.9704, 0.8194], ["O", 0.9001, 0.8962, 0.3501], ["O", 0.721, 0.027, 0.3332], ["Mg", 0.9633, 0.1733, 0.7473], ["Mg", 0.876, 0.9736, 0.4653], ["Mg", 0.5918, 0.8432, 0.6217], ["O", 0.6772, 0.2382, 0.6403], ["Mg", 0.7484, 0.969, 0.8014], ["Mg", 0.018, 0.8208, 0.6714], ["O", 0.3037, 0.9109, 0.7964], ["Mg", 0.055, 0.4449, 0.7339], ["Mg", 0.9628, 0.6584, 0.5788], ["O", 0.7512, 0.0332, 0.625], ["Mg", 0.8351, 0.1142, 0.562], ["O", 0.7405, 0.4631, 0.4648], ["Mg", 0.2129, 0.567, 0.4678], ["Mg", 0.9988, 0.4312, 0.5441], ["O", 0.6928, 0.7754, 0.8004], ["O", 0.4512, 0.9961, 0.3528], ["O", 0.0439, 0.5913, 0.7696], ["O", 0.0343, 0.8806, 0.8398], ["O", 0.7817, 0.9906, 0.7264], ["Mg", 0.2564, 0.6609, 0.6171], ["Mg", 0.0784, 0.07, 0.838], ["O", 0.184, 0.5139, 0.6728], ["Mg", 0.4093, 0.126, 0.4848], ["O", 0.228, 0.1144, 0.5225], ["Mg", 0.3942, 0.9048, 0.422], ["O", 0.0028, 0.2832, 0.5797], ["Mg", 0.3815, 0.1271, 0.7552], ["O", 0.5249, 0.3509, 0.3434], ["Mg", 0.9135, 0.4974, 0.4217], ["Mg", 0.8496, 0.7549, 0.817], ["Mg", 0.5887, 0.1663, 0.2538], ["Mg", 0.2951, 0.4708, 0.5454], ["Mg", 0.3091, 0.8853, 0.3034], ["Mg", 0.3796, 0.6419, 0.6965], ["Mg", 0.879, 0.5949, 0.7438], ["O", 0.4812, 0.465, 0.5474], ["Mg", 0.1076, 0.1979, 0.5471], ["Mg", 0.1125, 0.8133, 0.4374], ["O", 0.1985, 0.252, 0.866], ["O", 0.8315, 0.9426, 0.2419], ["Mg", 0.777, 0.4304, 0.6501], ["Mg", 0.3821, 0.1582, 0.379], ["O", 0.7117, 0.4344, 0.7255], ["O", 0.5287, 0.3768, 0.8939], ["O", 0.9663, 0.3929, 0.8713], ["O", 0.3388, 0.0586, 0.8903], ["Mg", 0.5058, 0.2237, 0.6573], ["O", 0.5462, 0.1854, 0.4256], ["Mg", 0.7728, 0.8005, 0.2929], ["Mg", 0.9643, 0.6748, 0.3347], ["Mg", 0.8247, 0.1012, 0.2691], ["O", 0.9155, 0.7882, 0.7402], ["Mg", 0.7872, 0.7203, 0.3888], ["O", 0.224, 0.7239, 0.4296], ["O", 0.8316, 0.2743, 0.4057], ["Mg", 0.3441, 0.2301, 0.894], ["O", 0.1262, 0.8342, 0.3183], ["Mg", 0.5744, 0.9526, 0.5006], ["Mg", 0.4021, 0.6276, 0.2828], ["Mg", 0.7339, 0.6329, 0.632], ["O", 0.375, 0.2795, 0.4365], ["O", 0.3354, 0.7279, 0.3162], ["Mg", 0.5072, 0.6308, 0.7853], ["Mg", 0.1964, 0.8903, 0.867], ["Mg", 0.1912, 0.6107, 0.3647], ["Mg", 0.3546, 0.4399, 0.441], ["O", 0.2097, 0.1134, 0.7816], ["O", 0.8607, 0.2755, 0.7286], ["Mg", 0.5394, 0.5367, 0.3358], ["O", 0.9956, 0.5252, 0.349], ["O", 0.7674, 0.7837, 0.4566], ["O", 0.5565, 0.8803, 0.426], ["O", 0.4048, 0.6067, 0.484], ["O", 0.1858, 0.3369, 0.4902], ["O", 0.004, 0.1229, 0.4237], ["Mg", 0.8905, 0.0027, 0.659], ["O", 0.1869, 0.7977, 0.6008], ["Mg", 0.8525, 0.676, 0.4831], ["O", 0.051, 0.7741, 0.5125], ["O", 0.5255, 0.0896, 0.7166], ["O", 0.9317, 0.0309, 0.5327], ["O", 0.3916, 0.9412, 0.4983], ["O", 0.0091, 0.9339, 0.6166], ["O", 0.4701, 0.4468, 0.7928], ["O", 0.1941, 0.5893, 0.5467], ["O", 0.1969, 0.9467, 0.6997], ["O", 0.5377, 0.6127, 0.708], ["Mg", 0.0535, 0.2922, 0.846], ["O", 0.5526, 0.327, 0.2422], ["O", 0.9295, 0.1023, 0.8215], ["Mg", 0.6844, 0.2437, 0.5689], ["O", 0.5487, 0.2294, 0.805], ["O", 0.9886, 0.2286, 0.3133], ["O", 0.7201, 0.1361, 0.2198], ["Mg", 0.4546, 0.9053, 0.7449], ["O", 0.7811, 0.6639, 0.5564], ["Mg", 0.7307, 0.7906, 0.7222], ["Mg", 0.6878, 0.4207, 0.3026], ["Mg", 0.3895, 0.2903, 0.2861], ["Mg", 0.5383, 0.6568, 0.5424], ["H", 0.3577, 0.0035, 0.2147], ["H", 0.5655, 0.3606, 0.2076], ["H", 0.8598, 0.9378, 0.2078], ["H", 0.6904, 0.0708, 0.1927], ["H", 0.9173, 0.3592, 0.9029], ["H", 0.5243, 0.8785, 0.8317], ["H", 0.5693, 0.4345, 0.9228], ["H", 0.1716, 0.6572, 0.8973]]}, "structure_after_r2scan": {"lattice_angstrom": [[11.424, 0.0, 0.0], [-5.712, 9.894, 0.0], [0.0, 0.0, 26.13]], "sites_fractional": [["W", 0.1801, 0.5797, 0.0513], ["Se", 0.8464, 0.2467, 0.9872], ["Se", 0.8489, 0.2473, 0.1146], ["W", 0.3472, 0.9144, 0.0508], ["Se", 0.0128, 0.5803, 0.9878], ["Se", 0.0137, 0.5797, 0.1156], ["W", 0.1792, 0.0796, 0.0511], ["Se", 0.8468, 0.7467, 0.9873], ["Se", 0.8461, 0.7467, 0.1155], ["W", 0.3457, 0.4133, 0.0511], ["Se", 0.0134, 0.0797, 0.9866], ["Se", 0.0135, 0.081, 0.1149], ["W", 0.5136, 0.7477, 0.0513], ["Se", 0.1809, 0.4142, 0.9863], ["Se", 0.1798, 0.4131, 0.1152], ["W", 0.5138, 0.2469, 0.0508], ["Se", 0.1784, 0.9121, 0.9877], ["Se", 0.1807, 0.9138, 0.1152], ["W", 0.6804, 0.5798, 0.0512], ["Se", 0.3457, 0.2457, 0.9881], ["Se", 0.3465, 0.2466, 0.115], ["W", 0.8469, 0.9136, 0.0513], ["Se", 0.5138, 0.5811, 0.9879], ["Se", 0.5131, 0.5801, 0.1151], ["W", 0.6803, 0.0803, 0.0513], ["Se", 0.3469, 0.747, 0.9872], ["Se", 0.3469, 0.7476, 0.115], ["W", 0.8471, 0.4136, 0.0515], ["Se", 0.5141, 0.0807, 0.9867], ["Se", 0.5134, 0.0805, 0.1147], ["W", 0.0127, 0.7464, 0.0519], ["Se", 0.681, 0.4135, 0.987], ["Se", 0.6803, 0.4132, 0.1151], ["W", 0.015, 0.2476, 0.0504], ["Se", 0.6806, 0.914, 0.9872], ["Se", 0.6801, 0.9134, 0.1151], ["Mg", 0.9633, 0.5627, 0.8421], ["Mg", 0.6463, 0.1574, 0.3677], ["Mg", 0.5688, 0.7357, 0.4431], ["O", 0.3398, 0.1191, 0.6202], ["Mg", 0.2792, 0.321, 0.7705], ["O", 0.7242, 0.284, 0.3032], ["O", 0.6366, 0.868, 0.547], ["Mg", 0.7222, 0.1415, 0.6832], ["Mg", 0.1196, 0.9402, 0.7736], ["Mg", 0.1039, 0.9921, 0.3484], ["O", 0.0584, 0.1815, 0.6883], ["Mg", 0.2282, 0.7273, 0.797], ["Mg", 0.4408, 0.4898, 0.6273], ["Mg", 0.3185, 0.9503, 0.6543], ["O", 0.3601, 0.459, 0.2943], ["O", 0.2105, 0.0176, 0.4173], ["Mg", 0.0302, 0.3235, 0.4387], ["Mg", 0.2291, 0.7941, 0.5285], ["Mg", 0.9026, 0.3488, 0.3353], ["O", 0.3785, 0.2776, 0.7106], ["Mg", 0.6097, 0.4352, 0.8299], ["Mg", 0.685, 0.2792, 0.7574], ["Mg", 0.2086, 0.1427, 0.6678], ["Mg", 0.8958, 0.0804, 0.3602], ["O", 0.5913, 0.4566, 0.6425], ["Mg", 0.1843, 0.1664, 0.4531], ["O", 0.1305, 0.3644, 0.7777], ["O", 0.0117, 0.4686, 0.472], ["Mg", 0.569, 0.4043, 0.4211], ["O", 0.2025, 0.4611, 0.3935], ["O", 0.1507, 0.7094, 0.8695], ["Mg", 0.5434, 0.8811, 0.3464], ["O", 0.9317, 0.6998, 0.4127], ["O", 0.5603, 0.5788, 0.4082], ["O", 0.8988, 0.6479, 0.6575], ["O", 0.2362, 0.1816, 0.3294], ["O", 0.7183, 0.161, 0.5181], ["O", 0.5815, 0.7372, 0.3127], ["Mg", 0.5448, 0.4611, 0.7229], ["O", 0.3878, 0.7257, 0.772], ["O", 0.746, 0.8197, 0.6468], ["O", 0.2584, 0.3331, 0.605], ["Mg", 0.653, 0.4754, 0.5384], ["Mg", 0.1126, 0.3428, 0.644], ["Mg", 0.1586, 0.9744, 0.5713], ["Mg", 0.7126, 0.2814, 0.4652], ["Mg", 0.3804, 0.2712, 0.567], ["O", 0.8435, 0.4652, 0.5744], ["O", 0.4266, 0.652, 0.6105], ["O", 0.8071, 0.5807, 0.8257], ["O", 0.3933, 0.0247, 0.2462], ["Mg", 0.4728, 0.072, 0.8466], ["Mg", 0.8312, 0.8758, 0.5724], ["O", 0.763, 0.6294, 0.317], ["O", 0.4148, 0.8436, 0.6709], ["O", 0.5419, 0.2759, 0.5361], ["Mg", 0.183, 0.3299, 0.3332], ["O", 0.5732, 0.9797, 0.8209], ["O", 0.8981, 0.9088, 0.3512], ["O", 0.7192, 0.0406, 0.3339], ["Mg", 0.9583, 0.1885, 0.7507], ["Mg", 0.8727, 0.9887, 0.4658], ["Mg", 0.5932, 0.8616, 0.6241], ["O", 0.6727, 0.2542, 0.6426], ["Mg", 0.747, 0.9818, 0.8044], ["Mg", 0.0172, 0.8405, 0.6754], ["O", 0.3031, 0.9282, 0.7985], ["Mg", 0.0569, 0.4602, 0.7369], ["Mg", 0.9613, 0.6729, 0.5818], ["O", 0.7533, 0.052, 0.6271], ["Mg", 0.835, 0.1305, 0.5633], ["O", 0.7382, 0.4788, 0.4662], ["Mg", 0.2117, 0.5844, 0.469], ["Mg", 0.9972, 0.4464, 0.5456], ["O", 0.6909, 0.7885, 0.8036], ["O", 0.4505, 0.0109, 0.3525], ["O", 0.044, 0.6067, 0.7716], ["O", 0.0313, 0.895, 0.8446], ["O", 0.7783, 0.0058, 0.729], ["Mg", 0.256, 0.6767, 0.6192], ["Mg", 0.067, 0.0816, 0.8483], ["O", 0.1851, 0.5291, 0.6753], ["Mg", 0.4084, 0.1422, 0.4862], ["O", 0.2295, 0.1307, 0.5243], ["Mg", 0.3942, 0.9217, 0.4229], ["O", 0.0037, 0.299, 0.5811], ["Mg", 0.3803, 0.1361, 0.7596], ["O", 0.5272, 0.3639, 0.3434], ["Mg", 0.9111, 0.5104, 0.422], ["Mg", 0.848, 0.7684, 0.82], ["Mg", 0.5808, 0.1705, 0.2534], ["Mg", 0.2913, 0.4822, 0.5457], ["Mg", 0.3057, 0.8977, 0.304], ["Mg", 0.3812, 0.6615, 0.6985], ["Mg", 0.879, 0.611, 0.7458], ["O", 0.4819, 0.4843, 0.551], ["Mg", 0.1063, 0.2109, 0.5485], ["Mg", 0.1118, 0.8283, 0.4388], ["O", 0.1737, 0.2495, 0.8855], ["O", 0.8318, 0.958, 0.2422], ["Mg", 0.7767, 0.4456, 0.6535], ["Mg", 0.3801, 0.1718, 0.3799], ["O", 0.7108, 0.4473, 0.7292], ["O", 0.5092, 0.3921, 0.8951], ["O", 0.9656, 0.4054, 0.8701], ["O", 0.344, 0.0689, 0.8949], ["Mg", 0.5032, 0.241, 0.6626], ["O", 0.543, 0.1971, 0.4266], ["Mg", 0.7726, 0.8159, 0.2936], ["Mg", 0.963, 0.6894, 0.3353], ["Mg", 0.8173, 0.1149, 0.269], ["O", 0.9166, 0.8058, 0.7442], ["Mg", 0.7854, 0.7335, 0.3902], ["O", 0.2237, 0.7401, 0.4303], ["O", 0.8279, 0.293, 0.4055], ["Mg", 0.3352, 0.2318, 0.8743], ["O", 0.1235, 0.8494, 0.3182], ["Mg", 0.5735, 0.969, 0.5021], ["Mg", 0.4008, 0.6409, 0.2852], ["Mg", 0.7312, 0.6479, 0.6337], ["O", 0.3736, 0.2952, 0.4366], ["O", 0.3337, 0.7417, 0.3176], ["Mg", 0.5051, 0.6448, 0.7877], ["Mg", 0.1959, 0.9048, 0.8706], ["Mg", 0.1891, 0.6249, 0.3657], ["Mg", 0.3521, 0.4548, 0.4403], ["O", 0.229, 0.1393, 0.7998], ["O", 0.8609, 0.2925, 0.731], ["Mg", 0.5433, 0.5517, 0.3355], ["O", 0.9944, 0.5401, 0.3492], ["O", 0.7662, 0.7978, 0.4582], ["O", 0.5554, 0.8951, 0.4274], ["O", 0.4024, 0.62, 0.485], ["O", 0.1837, 0.3484, 0.4911], ["O", 0.0011, 0.1376, 0.424], ["Mg", 0.8904, 0.021, 0.662], ["O", 0.1858, 0.8142, 0.6039], ["Mg", 0.8535, 0.6922, 0.4847], ["O", 0.0521, 0.7921, 0.515], ["O", 0.5242, 0.1097, 0.7207], ["O", 0.9304, 0.0452, 0.5336], ["O", 0.3905, 0.9565, 0.4999], ["O", 0.0167, 0.9602, 0.6204], ["O", 0.4676, 0.4598, 0.7938], ["O", 0.1935, 0.6048, 0.5486], ["O", 0.1967, 0.9721, 0.7049], ["O", 0.5376, 0.632, 0.711], ["Mg", 0.0625, 0.3094, 0.8487], ["O", 0.5469, 0.3331, 0.2416], ["O", 0.9275, 0.1178, 0.8236], ["Mg", 0.6823, 0.2608, 0.571], ["O", 0.5496, 0.2432, 0.8116], ["O", 0.9867, 0.2427, 0.3125], ["O", 0.6991, 0.1238, 0.2172], ["Mg", 0.4577, 0.9231, 0.7468], ["O", 0.7839, 0.68, 0.5589], ["Mg", 0.7292, 0.8065, 0.7249], ["Mg", 0.6876, 0.4311, 0.301], ["Mg", 0.3889, 0.3036, 0.2874], ["Mg", 0.5322, 0.6749, 0.5443], ["H", 0.3441, 0.0131, 0.2151], ["H", 0.5547, 0.3617, 0.2065], ["H", 0.8971, 0.9732, 0.2162], ["H", 0.6657, 0.0476, 0.1945], ["H", 0.8977, 0.3522, 0.8951], ["H", 0.5191, 0.8846, 0.8296], ["H", 0.4928, 0.4631, 0.9059], ["H", 0.1753, 0.6732, 0.8981]]}, "definitions": "The barrier for holes is the channel's valence edge less the insulator's, and that for electrons is the insulator's conduction edge less the channel's. By our own rule, the glass's valence edge passes over one filled level for every 20 anions, which in oxides usually puts it 0.2 to 0.7 eV under the highest, and with nitrogen can put it further. Its conduction edge passes over up to as many empty levels that are spread over fewer than ten atoms.", "run_times": ["r²SCAN and HSE06 on the channel in our DFT code, 2 runs (3 to 12 atoms): 24 to 45 s each on 16 vCPUs (AMD EPYC, Intel Xeon).", "melt, quench and vibrations of the glass with PET-MAD, 6 runs (132 atoms): 2,167 to 2,276 s each on 4 vCPUs (AMD EPYC).", "r²SCAN relaxation of the glass in our DFT code, 6 runs (132 atoms): 111 to 925 s each on 16 vCPUs (AMD EPYC, Intel Xeon).", "levels of the glass in our DFT code, once with HSE06 and twice with dielectric-dependent PBE0, 6 runs (132 atoms): 323 to 548 s each on 16 vCPUs (AMD EPYC).", "melt and quench of the film with PET-MAD, 16 runs (168 atoms): 2,669 to 4,823 s each on 4 vCPUs (AMD EPYC).", "relaxation of the sheet on the film with PET-MAD and D3, 16 runs (204 atoms): 609 to 923 s each on 4 vCPUs (AMD EPYC).", "r²SCAN+rVV10 relaxation of the stack in our DFT code, 16 runs (204 atoms): 79 to 272 s each on 16 vCPUs (AMD EPYC, Intel Xeon)."]}